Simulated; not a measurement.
{"formula": "Na3Tl3VI8", "space_group": "R-3m", "property": "altermagnetism and spin splitting", "method": {"name": "r²SCAN+U+rVV10 (U = 1 eV on V)", "program": "dft", "known_error": "Its classing of a given order agreed with a second analysis for all 137 antiferromagnets in our tests, so it is as sure as the calculated order and structure."}, "notes": ["These values belong to the calculated collinear order, which may well not be the real one, and another order would have others.", "The values leave out spin–orbit coupling.", "The remaining notes are on the crystal's structure and ground state.", "In our tests on five chlorides and bromides, the gap in r²SCAN with a U was up to 1.5 eV too narrow.", "With spin–orbit coupling a gap in r²SCAN+U+rVV10 is usually too narrow, so it needn't be nearer the real one than the gap without.", "r²SCAN+U+rVV10 can choose the wrong magnetic order, or give one to a crystal that really has none."], "caution": "The crystal's structure or ground state is in some doubt; see the notes after the results.", "structure": {"cell": {"a": 9.076, "c": 24.224}, "sites": [["Na", "9d", 0.5, 0, 0.5], ["Tl", "9e", 0.5, 0, 0], ["V", "3b", 0, 0, 0.5], ["I", "6c", 0, 0, 0.2405], ["I", "18h", 0.1534, 0.8466, 0.5683]], "relaxed_in": "r²SCAN+U+rVV10 (U = 1 eV on V)", "starting_structure": "a calculated one from the Alexandria database"}, "values": {"is_altermagnet": false, "largest_spin_moment_within_a_sphere_μB": 2.73}, "ground_state": {"method": "r²SCAN+U+rVV10", "program": "dft", "energy_above_hull_meV_per_atom": 42, "magnetic_order": "antiferromagnetic", "kind_of_order_is_decided_in_this_method": false}, "notes_on_the_results": {"notes": ["In the calculated order, spins are opposed in 2/3 of the V–V pairs at 9.08 Å and in 2/3 at 9.63 Å. The real crystal's pattern can be another.", "It isn't an altermagnet, since a translation takes one spin's atoms to the other's, which makes the two spins' bands the same at every k-point. None of the orders that were searched is one.", "The remaining notes are on the crystal's structure and ground state.", "The magnetic order is undecided, since the lowest states are too close to rank with confidence. The spins lie 9.1 Å or more apart and hardly couple, so they would be paramagnetic at all but the lowest temperatures.", "The gap depends on the order: in r²SCAN+U+rVV10 and on the same k-points, another state, with a net moment of 3.0 μB per formula unit, has a gap that is 0.10 eV narrower.", "The ground state's band edges weren't searched for again with spin–orbit coupling, so its gap with that may be too wide."]}}